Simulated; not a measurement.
{"formula": "Na3BP2", "space_group": "P2_1/c", "property": "point defect", "of": {"defect": "Si on P's site", "site": ["P", "4e", 0.002, 0.7241, 0.3644]}, "method": {"name": "HSE06 supercell at one k-point, with the atoms held where r²SCAN left them after a search in PBEsol, and corrected for its size", "program": "VASP 6.6.1, with our DFT code for the band gap and the permittivities, and pydefect 0.10.1 for the correction", "known_error": "Only two deep acceptors' levels were checked, which were 0.06 and 0.13 eV deeper than measured; it binds localised holes less deeply than our study in r²SCAN, by up to 2 eV in the widest gaps."}, "notes": ["Each charge's spin was chosen at a k-point that splits degenerate levels, and in PBEsol unless another came close there, so a higher one may be the true one. Only the nearest neighbours are listed, so longer bonds may be left out.", "The remaining notes are on the crystal's structure and ground state.", "The gap in r²SCAN is typically 20 to 30% too narrow, by our tests."], "caution": "Some of these results are doubtful; see the notes after them.", "values": {"host_band_gap_eV": 2.61, "stable_charges": [1, 0, -1], "transition_levels": [{"charges": "+1/0", "above_valence_band_eV": 0.33, "below_conduction_band_eV": 2.28}, {"charges": "0/-1", "above_valence_band_eV": 1.0, "below_conduction_band_eV": 1.61}]}, "structure": {"cell": {"a": 6.97, "b": 9.227, "c": 9.112, "beta": 110.91}, "sites": [["Na", "4e", 0.2226, 0.0258, 0.3898], ["Na", "4e", 0.2417, 0.0676, 0.9761], ["Na", "4e", 0.2628, 0.7144, 0.1823], ["B", "4e", 0.226, 0.1715, 0.6821], ["P", "4e", 0.002, 0.7241, 0.3644], ["P", "4e", 0.4475, 0.0605, 0.732]], "relaxed_in": "r²SCAN", "starting_structure": "a measured one from the Crystallography Open Database"}, "ground_state": {"method": "r²SCAN", "program": "our DFT code", "energy_above_hull_meV_per_atom": 6, "magnetic_order": "none"}, "notes_on_the_results": {"notes": ["Charges from +3 to −1 were calculated, in a supercell of 72 atoms whose images lie 11.6 Å apart. There, at one mean-value k-point, away from Γ, VASP relaxed 15 defect structures with PBEsol, and then, with r²SCAN, the best at each charge that the defect held. A relaxation stops, often at its first step in the second functional, once it is predicted to gain under 4 meV more in the first or 8 meV in the second, and that gain is counted. One that runs out of steps may have up to 50 meV left. The size correction (after Kumagai and Oba) uses a static permittivity of 7.0 to 12.3 by axis. Of two sites it is on the one that is lowest at a charge of −1, by 0.05 eV in PBEsol. Its other charges were started only there, and on another site its levels may differ.", "VASP then ran HSE06 on four of the defect's structures and on the perfect cell, with the atoms held. Those are the states that were stable in r²SCAN or might become so, and the hybrid hasn't tested any other charge. The valence-band top is the perfect cell's highest level, moved by r²SCAN's step from its k-point to the true top, and the gap of 2.6 eV is HSE06's by our DFT code.", "As the Fermi level rises through the gap, the defect's charge goes from +1 to 0, then −1. (+1/0) lies 0.33 eV above the valence-band top and 2.28 eV below the conduction-band bottom. (0/−1) lies 1.00 eV above the valence-band top and 1.61 eV below the conduction-band bottom.", "Counting from the valence-band top, the study from r²SCAN's energies, in the same gap, has (+1/0) unsettled at 0.07 eV; (0/−1) at 1.28 eV. That study's energy at a charge of 0 isn't plain r²SCAN's, whose self-interaction tends to spread a carrier. The trapped hole's energy is taken from its orbital, as calculated in the same structure without that carrier.", "At a charge of −1, it has 1 B at 1.85 Å, where P had 1 B at 1.78 Å. At a charge of 0, with one unpaired electron and 72% of the atoms' spin on one Si and one P, it has 1 B at 1.88 Å, where P had 1 B at 1.78 Å. At a charge of +1, with two unpaired electrons and 72% of the atoms' spin on one Si and one P, it has 1 B at 1.90 Å, where P had 1 B at 1.78 Å.", "With self-interaction taken out, the study in r²SCAN traps a hole 1.28 eV from the valence-band top, at a charge of 0. Methods can differ by half an eV or more on such a carrier, even on one structure.", "HSE06 often makes so wide a gap too narrow, by a few tenths of an eV or, in the widest, by over 2 eV, so levels may lie further from one edge or both than is given, and one just inside the true gap may be missed.", "The remaining notes are on the crystal's structure and ground state.", "An estimate puts this formula's other structure higher. It rests on a stored DFT result in our DFT code's r²SCAN+rVV10, shifted by a fit to the scale of our DFT code's r²SCAN. Only the shift depends on a structure that a learned potential relaxed."]}, "run_times": {"this_property": ["Our DFT code, r²SCAN single point (24 atoms, 20 k-points): 23 s on 4 vCPUs (AMD EPYC 7R43).", "Our DFT code, HSE06 single point with band energies (24 atoms, 20 k-points, bands at 4 k-points): 3.0 min on 32 vCPUs (Intel Xeon).", "Our DFT code, r²SCAN single point with band energies (24 atoms, 40 k-points, bands at 4 k-points): 9 s on 16 vCPUs (AMD EPYC).", "Our DFT code, r²SCAN DFPT Γ-point phonons, permittivity and Born charges with their ground state (24 atoms, 24 k-points, further k-points of its own for the field's response): 60 s on 16 vCPUs (AMD EPYC).", "pydefect, finite-size charge corrections, 23 runs: 2 to 3 s each on 4 vCPUs (AMD EPYC), summing to 50 s.", "Its runs, timed or not, include those on the perfect crystal, and the semilocal search for the defect's structures."]}}